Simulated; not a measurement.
{"formula": "BeSe", "space_group": "P-3m1", "property": "band gap under pressure", "method": {"name": "r²SCAN+rVV10, from cells of slightly less and more volume with the shape and atoms relaxed, at 0 K", "program": "dft", "known_error": "In our tests of r²SCAN on nine mostly stiff crystals without moments, the gap's dE/d ln V was on average 1.0 eV from the measured one and its dE/dP 7 meV per GPa, though a soft crystal's error per GPa can be many times that."}, "notes": ["Its molecules, chains or layers are only weakly bound to one another, so the modulus, and any slope per GPa, is rough.", "The remaining notes are on the crystal's structure and ground state.", "The gap in r²SCAN+rVV10 is typically 20 to 30% too narrow, by our tests."], "caution": "Some of these results are doubtful; see the notes after them.", "structure": {"cell": {"a": 3.644, "c": 6.414}, "sites": [["Be", "2d", "1/3", "2/3", 0.124], ["Se", "2d", "1/3", "2/3", 0.7634]], "relaxed_in": "r²SCAN+rVV10", "starting_structure": "a calculated one from the Alexandria database"}, "values": {"gap_slope_with_pressure_meV_per_GPa": -44.0, "gap_slope_with_log_volume_eV": 1.17, "least_direct_gap_slope_with_log_volume_eV": 0.35, "hydrostatic_bulk_modulus_GPa": 26.6}, "measured": ["Measured on BeSe (zinc blende (B3), F-43m): bulk modulus 92.2 GPa (powder, 300 K)."], "ground_state": {"method": "r²SCAN+rVV10", "program": "dft", "energy_above_hull_meV_per_atom": 110, "band_gap_eV": 3.4, "magnetic_order": "none"}, "notes_on_the_results": {"notes": ["With 2% less and more volume (steps of 0.02 in ln V), and the shape and atoms relaxed, the pressure changes by +0.60 and −0.47 GPa, which is a bulk modulus of 26.6 GPa. Each 1% of volume changes a by 0.13% and c by 0.75%.", "The r²SCAN+rVV10 gap changes by −24 meV when squeezed and by +23 meV when stretched, so dE/d ln V is 1.17 eV and dE/dP is −44.0 meV per GPa.", "The least direct gap changes by −10 meV when squeezed and by +4 meV when stretched, so its dE/d ln V is 0.35 eV and its dE/dP is −13.0 meV per GPa. The two sides differ, so that slope is rough.", "A slope of under 1 eV in the volume is within the method's error, so even its sign is unsure.", "The remaining notes are on the crystal's structure and ground state.", "The crystal's relaxation began in space group C2/m with 4 atoms in the primitive cell, and ended within 0.03 Å of the higher symmetry of space group P-3m1.", "The crystal lies 110 meV per atom above another structure of this formula, one from the Materials Project in space group F-43m."]}, "run_times": {"this_property": ["r²SCAN+rVV10 relaxation in a fixed cell, 9 runs (4 atoms, 500 k-points): from 5 s to 8 s (both of those: 3 steps) on 16 vCPUs (AMD EPYC), summing to 62 s.", "r²SCAN+rVV10 single point with band energies, 3 runs (4 atoms, 120 k-points, bands at 78 k-points): 6 to 7 s each on 4 vCPUs (AMD EPYC), summing to 19 s.", "Together these used 18 vCPU-minutes."]}}